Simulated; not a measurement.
{"formula": "SnBi", "space_group": "I-4m2", "property": "plasma frequency and Fermi velocity", "method": {"name": "r²SCAN+rVV10", "program": "The DFT code and BoltzTraP2 26.3.1", "known_error": "In our tests on 28 metals, its plasma frequencies missed the measured ones by 13% in the median and were mostly too high, most of all in the magnets Fe and FeSn, at 1.7 and 2.6 times the measured."}, "notes": ["BoltzTraP2 interpolated the bands from 5515 irreducible k-points. The sums over the Fermi surface are at 300 K, without spin–orbit coupling. The plasma frequency is Drude's, unscreened. All electrons are taken to have one mean free path λ, which isn't calculated. Correlations that make electrons heavier are left out."], "caution": "The crystal's structure or ground state is in some doubt; see the notes after the results.", "structure": {"cell": {"a": 6.11, "c": 3.251}, "sites": [["Sn", "2a", 0, 0, 0], ["Bi", "2c", 0, 0.5, 0.25]], "relaxed_in": "r²SCAN+rVV10", "starting_structure": "a calculated one from the Materials Project"}, "values": {"plasma_frequency_eV": 8.67, "rms_fermi_velocity_1e5_m_per_s": 12.9, "resistivity_times_mean_free_path_1e-16_ohm_m2": 8.8, "lowest_plasma_frequency_eV": 8.42, "highest_plasma_frequency_eV": 8.79, "resistivity_times_mean_free_path_along_best_axis_1e-16_ohm_m2": 8.54, "resistivity_times_mean_free_path_along_worst_axis_1e-16_ohm_m2": 9.37}, "ground_state": {"method": "r²SCAN+rVV10", "program": "dft", "energy_above_hull_meV_per_atom": 91, "magnetic_order": "none"}, "notes_on_the_results": {"notes": ["The plasma frequency is 8.79 eV in the ab plane and 8.42 along c, with a root mean square of 8.67. On their own k-mesh, these sums have 0.53 states per eV and atom at the Fermi level.", "The resistivity times λ is 8.54 × 10⁻¹⁶ Ω m² in the ab plane and 9.37 along c, with a harmonic mean of 8.80.", "The remaining notes are on the crystal's structure and ground state.", "Another structure of this formula, one built by analogy in space group Fm-3m, lies 23 meV per atom below the crystal."]}, "run_times": {"this_property": ["r²SCAN+rVV10 single point with band energies, 7 runs (2 atoms, 768 k-points): from 9 s (bands at 120 k-points) to 14 s (bands at 320 k-points) on 4 vCPUs (AMD EPYC), summing to 85 s.", "r²SCAN+rVV10 single point with band energies, 3 runs (2 atoms, 768 k-points): from 10 s (bands at 2,112 k-points) to 12 s (bands at 2,757 k-points) on 16 vCPUs (AMD EPYC), summing to 34 s.", "BoltzTraP2, band interpolation and Boltzmann transport, 4 runs (2 atoms, 3 bands): from 8 s (120 irreducible k-points) to 46 s (2,112 irreducible k-points) on 4 vCPUs (AMD EPYC), summing to 76 s.", "BoltzTraP2, band interpolation and Boltzmann transport (2 atoms, 3 bands, 5,515 irreducible k-points): 3.4 min on 32 vCPUs (AMD EPYC).", "Together these used 2.2 vCPU-hours."]}}